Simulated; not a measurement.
{"formula": "BaSn2S3", "space_group": "P2_1/m", "property": "Mössbauer parameters", "of": {"nucleus": "119Sn"}, "method": {"name": "r²SCAN+rVV10", "program": "dft", "known_error": "In our tests its isomer shifts missed 27 measured ones by 0.12 mm/s on average, and its splittings were typically a quarter off, and too large for tin(II)."}, "notes": ["The parameters are for atoms at rest. Velocities are for the γ ray of 23.87 keV. The splitting has the sign of eQVzz, for the excited level's tabulated quadrupole moment Q of −132 mb (Stone, IAEA, INDC(NDS)-0833, 2021). A site's number counts its element's sites in the structure's order.", "The isomer shift is against CaSnO₃ or SnO₂, from the density at the nucleus by a straight line that is fitted to the measured shifts of 27 sites. How well it ranks similar crystals hasn't been tested.", "Spin–orbit coupling is left out, which can move the gradients at and beside Sn. In our tests it moved some heavy elements' by next to nothing, and Bi's in Bi₂Se₃ by over half.", "The remaining notes are on the crystal's structure and ground state.", "The gap in r²SCAN+rVV10 is typically 20 to 30% too narrow, by our tests."], "caution": "The crystal's structure or ground state is in some doubt; see the notes after the results.", "structure": {"cell": {"a": 6.162, "b": 13.522, "c": 11.844, "beta": 100.9}, "sites": [["Ba", "2e", 0.1207, 0.25, 0.476], ["Ba", "4f", 0.2067, 0.0782, 0.871], ["Sn", "2e", 0.6169, 0.25, 0.7933], ["Sn", "2e", 0.8427, 0.25, 0.1009], ["Sn", "4f", 0.2212, 0.5511, 0.4488], ["Sn", "4f", 0.4547, 0.1142, 0.2266], ["S", "2e", 0.2484, 0.25, 0.0701], ["S", "2e", 0.5725, 0.25, 0.3785], ["S", "2e", 0.9597, 0.25, 0.7174], ["S", "4f", 0.0876, 0.0792, 0.2897], ["S", "4f", 0.2576, 0.6069, 0.0505], ["S", "4f", 0.408, 0.0714, 0.6138]], "relaxed_in": "r²SCAN+rVV10", "starting_structure": "a measured one from the Crystallography Open Database"}, "values": {"sites": {"Sn1": {"isomer_shift_mm_per_s": 3.02, "quadrupole_splitting_mm_per_s": 2.07, "Vzz_1e21_V_per_m2": -25.0, "asymmetry": 0.13, "Vzz_axis": "along a"}, "Sn2": {"isomer_shift_mm_per_s": 3.17, "quadrupole_splitting_mm_per_s": 1.2, "Vzz_1e21_V_per_m2": -14.4, "asymmetry": 0.14, "Vzz_axis": "at 48° to its shortest bond (to S)"}, "Sn3": {"isomer_shift_mm_per_s": 3.03, "quadrupole_splitting_mm_per_s": 1.51, "Vzz_1e21_V_per_m2": -18.0, "asymmetry": 0.21, "Vzz_axis": "at 38° to its shortest bond (to S)"}, "Sn4": {"isomer_shift_mm_per_s": 3.1, "quadrupole_splitting_mm_per_s": 1.74, "Vzz_1e21_V_per_m2": -19.4, "asymmetry": 0.71, "Vzz_axis": "at 44° to its shortest bond (to S)"}}, "mean_isomer_shift_mm_per_s": 3.07}, "ground_state": {"method": "r²SCAN+rVV10", "program": "dft", "energy_above_hull_meV_per_atom": 0, "magnetic_order": "none"}, "notes_on_the_results": {"notes": ["By Löwdin's projections, Sn1's valence shell holds 1.64 s and 1.85 p electrons, of which the p orbital along the axis of Vzz holds 0.76 electrons, and the two across it 0.55 each on average; Sn3's valence shell holds 1.66 s and 1.85 p electrons, of which the p orbital along the axis of Vzz holds 0.75 electrons, and the two across it 0.55 each on average; Sn4's valence shell holds 1.68 s and 1.82 p electrons, of which the p orbital along the axis of Vzz holds 0.75 electrons, and the two across it 0.53 each on average. These counts move charge from anions to cations, so they compare only between sites with like neighbours, and to about 0.03 electron. In our tests such counts followed large changes of a gradient, but not always those of about 10%. In a few test crystals an s electron was worth about +3.6 mm/s of shift, and a p electron −0.4.", "The remaining notes are on the crystal's structure and ground state.", "Learned potentials relaxed some other structures of this formula and put them higher, and DFT didn't calculate them, so one may still be lower."]}, "run_times": {"this_property": ["r²SCAN+rVV10 single point with electric field gradients (36 atoms, 54 k-points): 33 s on 16 vCPUs (AMD EPYC).", "r²SCAN+rVV10 single point (36 atoms, 54 k-points): 40 s on 16 vCPUs (AMD EPYC).", "Together these used 19 vCPU-minutes."]}}